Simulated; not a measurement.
{"formula": "WMnPd14", "space_group": "P4/mmm", "property": "orbital make-up of the electronic states", "method": {"name": "r²SCAN, with Löwdin's projections of the states", "program": "our DFT code", "known_error": "In our tests on 61 crystals, our DFT code and VASP agreed within 0.05 eV on a centre and 1 point on a share nine times in ten, but another choice of orbitals often changes a share by 10 to 60% of itself, and typically moves a centre by 0.1 eV, or by 0.3 for an early metal's d and 0.7 for a metal's p."}, "notes": ["Our DFT code projects the states on free atoms' orbitals, made orthogonal by Löwdin's method, and our own script averages over energy, so counts and shares are approximate.", "A shell's centre is the mean energy of the middle 80% of its filled states, over all its element's atoms, and its marks are the means around their 10% and 90% points. Its count includes its share of the bonds, so a formally empty shell has one too.", "Energies are from the Fermi level, and states are counted down to −12 eV, or −17 for W 5d. A shell may have gaps between its marks, so its centre is a mean and needn't be a level. Weight in a distant band can pull a mark far out, and the centre too.", "Densities of states are of both spins, and are converged to about 5%, except beside narrow peaks and in dips. Those at the Fermi level are averaged over about 0.1 eV, so beside a steep edge they take in its tail.", "The rest of the states lies in shells that aren't named, such as most elements' outer s, or in no orbital, as between the atoms. Most metals' empty p shells aren't projected on, so their neighbours' counts and shares take in part of that weight.", "These states are calculated without spin–orbit coupling, which would split W 5d.", "The remaining notes are on the crystal's structure and ground state.", "r²SCAN can give a metal moments that are too large, or that the real one lacks, and can choose the wrong order."], "values": {"filled_shells": {"W 5d": {"electrons_per_atom": 4.6, "centre_eV": -3.54, "lower_mark_eV": -5.4, "upper_mark_eV": -0.8}, "Mn 3d": {"electrons_per_atom": 5.4, "centre_eV": -2.97, "lower_mark_eV": -4.8, "upper_mark_eV": -1.1}, "Pd 4d": {"electrons_per_atom": 9.3, "centre_eV": -2.76, "lower_mark_eV": -4.9, "upper_mark_eV": -0.7}}, "states_at_the_fermi_level_per_eV_per_atom": 0.85, "mean_states_per_eV_per_atom_in_ranges_from_the_fermi_level": {"−1.5 to 0 eV": 1.47, "−0.3 to 0 eV": 1.12, "0 to 0.3 eV": 0.76, "0 to 1.5 eV": 0.52}, "shares_at_the_fermi_level_percent": {"Pd 4d": 77, "W 5d": 7, "Mn 3d": 1, "the rest": 14}, "states_at_the_fermi_level_per_eV_per_atom_of_its_element": {"W 5d": 1.0, "Mn 3d": 0.18, "Pd 4d": 0.75}}, "structure": {"cell": {"a": 5.545, "c": 7.744}, "sites": [["W", "1a", 0, 0, 0], ["Mn", "1c", 0.5, 0.5, 0], ["Pd", "1b", 0, 0, 0.5], ["Pd", "1d", 0.5, 0.5, 0.5], ["Pd", "2e", 0, 0.5, 0.5], ["Pd", "2f", 0, 0.5, 0], ["Pd", "8r", 0.2476, 0.2476, 0.2418]], "relaxed_in": "r²SCAN", "starting_structure": "a calculated one from the Alexandria database"}, "ground_state": {"method": "r²SCAN", "program": "our DFT code", "energy_above_hull_meV_per_atom": 24, "magnetic_order": "ferromagnetic"}, "notes_on_the_results": {"notes": ["Within 1.5 eV of the Fermi level the density of states, per eV and atom and averaged over about 0.1 eV, is highest (1.79) at the lower end of that range. Within 1.5 eV of the Fermi level it is lowest (0.34) at +0.65 eV."]}, "run_times": {"this_property": ["Our DFT code, r²SCAN single point with density of states (16 atoms, 245 k-points, 1,296-point k-mesh for the density of states, spin-polarised): 72 s on 16 vCPUs (AMD EPYC)."]}}